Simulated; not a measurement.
{"formula": "Ba2Zr6BCl17", "space_group": "I4/m", "property": "spin–orbit splittings at the band edges", "method": {"name": "r²SCAN with spin–orbit coupling", "program": "dft", "known_error": "In our tests on 11 semiconductors with no atom heavier than tellurium, r²SCAN's split-off energies were typically 5% under the measured ones (in Carrier and Wei, arXiv:cond-mat/0403409), while its gaps are usually too narrow, and its spin splittings have had only one test against measurement (Sakano et al., arXiv:1205.3005)."}, "notes": ["The bands, and so the gap, were made self-consistent with spin–orbit coupling, with no atom moved.", "The crystal has an inversion, which with time reversal keeps every level twofold, so no band's spins are split.", "Coordinates of k are in the reciprocal axes of the conventional cell.", "The remaining notes are on the crystal's structure and ground state.", "The gap of a halide in r²SCAN+rVV10 is typically 25 to 35% too narrow, by our tests."], "values": {"r²SCAN_gap_without_the_coupling_eV": 1.27, "r²SCAN_gap_with_the_coupling_eV": 1.26, "valence_top_at": "near k = (0.5, 0.46, 0.46)", "conduction_bottom_at": "zone-boundary point k = (1, 0, 0)", "valence_spin_splitting_meV": 0, "valence_spin_splitting_coefficient_α_eV_Å": 0, "conduction_spin_splitting_meV": 0, "conduction_spin_splitting_coefficient_α_eV_Å": 0}, "structure": {"cell": {"a": 11.404, "c": 9.893}, "sites": [["Ba", "4d", 0, 0.5, 0.25], ["Zr", "4e", 0, 0, 0.2342], ["Zr", "8h", 0.0741, 0.187, 0], ["B", "2a", 0, 0, 0], ["Cl", "2b", 0, 0, 0.5], ["Cl", "8h", 0.1249, 0.7106, 0], ["Cl", "8h", 0.1444, 0.4093, 0], ["Cl", "16i", 0.0827, 0.2088, 0.2557]], "relaxed_in": "r²SCAN+rVV10", "starting_structure": "a measured one from the Crystallography Open Database"}, "ground_state": {"method": "r²SCAN+rVV10", "program": "dft", "energy_above_hull_meV_per_atom": 0, "magnetic_order": "none"}, "notes_on_the_results": {"notes": ["Without the coupling, neither edge is a threefold level that lies clear of the other bands, so no split-off energy is given."]}, "run_times": {"this_property": ["r²SCAN single point (26 atoms, 3×3×3 k-mesh): 16 s on 4 vCPUs (AMD EPYC).", "r²SCAN single point (26 atoms, 4×4×4 k-mesh): 12 s on 16 vCPUs (AMD EPYC).", "r²SCAN single point with band energies, 3 runs (26 atoms, 3×3×3 k-mesh): from 14 s (bands at 27 k-points) to 21 s (bands at 41 k-points) on 16 vCPUs (AMD EPYC), summing to 51 s.", "r²SCAN+SOC single point with band energies (26 atoms, 3×3×3 k-mesh, with a search for the band edges over many further k-points): 27 s on 16 vCPUs (AMD EPYC).", "Together these used 25 vCPU-minutes."]}}